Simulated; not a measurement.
{"formula": "LaAuO", "space_group": "P4/nmm", "property": "band gap under pressure", "method": {"name": "r²SCAN, from cells of slightly less and more volume with the shape and atoms relaxed, at 0 K", "program": "dft", "known_error": "In our tests of r²SCAN on nine mostly stiff crystals without moments, the gap's dE/d ln V was on average 1.0 eV from the measured one and its dE/dP 7 meV per GPa, though a soft crystal's error per GPa can be many times that."}, "notes": ["The slopes leave out spin–orbit coupling, which can change them."], "caution": "The crystal's structure or ground state is in some doubt; see the notes after the results.", "values": {"gap_slope_with_pressure_meV_per_GPa": -28.6, "gap_slope_with_log_volume_eV": 2.27, "least_direct_gap_slope_with_log_volume_eV": 1.08, "hydrostatic_bulk_modulus_GPa": 79.4}, "structure": {"origin_choice": 2, "cell": {"a": 4.05, "c": 7.562}, "sites": [["La", "2c", 0.25, 0.25, 0.1633], ["Au", "2c", 0.25, 0.25, 0.587], ["O", "2a", 0.75, 0.25, 0]], "relaxed_in": "r²SCAN", "starting_structure": "a calculated one, made by putting other elements into a structure from the Materials Project or the Crystallography Open Database and relaxing it with the learned potential PET-OMat"}, "ground_state": {"method": "r²SCAN", "program": "dft", "energy_above_hull_meV_per_atom": 0, "band_gap_eV": 0.49, "band_gap_with_spin_orbit_eV": 0.45, "magnetic_order": "none"}, "notes_on_the_results": {"notes": ["With 2% less and more volume (steps of 0.02 in ln V), and the shape and atoms relaxed, the pressure changes by +1.66 and −1.51 GPa, which is a bulk modulus of 79.4 GPa. Each 1% of volume changes a by 0.33% and c by 0.35%.", "The r²SCAN gap changes by −43 meV when squeezed and by +47 meV when stretched, so dE/d ln V is 2.27 eV and dE/dP is −28.6 meV per GPa.", "The least direct gap changes by −19 meV when squeezed and by +25 meV when stretched, so its dE/d ln V is 1.08 eV and its dE/dP is −13.6 meV per GPa.", "The remaining notes are on the crystal's structure and ground state.", "In r²SCAN, a gap as narrow as this crystal's is often half the real one, or less."]}, "run_times": {"this_property": ["r²SCAN relaxation in a fixed cell, 5 runs (6 atoms, 294 k-points): from 16 s (1 step) to 32 s (4 steps) on 4 vCPUs (Intel Xeon), summing to 2.2 min.", "r²SCAN single point with band energies, 3 runs (6 atoms, 192 k-points, bands at 43 k-points): 18 s each on 4 vCPUs (Intel Xeon), summing to 54 s.", "Together these used 12 vCPU-minutes."]}}